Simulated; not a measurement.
{"property": "hyperfine couplings of a paramagnetic defect, as ESR and ENDOR would see them", "host": "hexagonal La₂O₃", "formula": "La2O3", "defect": "Ge on a site of La next to a vacancy of O", "symbol": "Ge_La–v_O", "charge": 0, "spin_S": "1/2", "lies_on": "site 2 of O's 2 kinds (4 La at a mean 2.39 Å in the crystal)", "method": "Every coupling is calculated by DFT, and not measured, in the plane-wave PAW program VASP 6.6.1 (a patched build), with the tensors as in Szász, Hornos, Marsman and Gali (Phys. Rev. B 88, 075202). Each is under its method's name: the screened hybrid HSE06; DD-PBE0, an unscreened hybrid with a share of 1/ε∞ = 0.225 of exact exchange (with ε∞ from r²SCAN in our DFT code); the meta-GGA r²SCAN; or the GGA PBEsol. With less exact exchange a trapped carrier tends to spread further. The cell has 120 sites, on r²SCAN's lattice from our DFT code, with the Γ point alone, a cutoff of 400 eV and the PAW files Ge_d_GW, La_GW and O. The starting structure and the spin came from an earlier search over sites, shapes and spins, in r²SCAN and HSE06 in our DFT code. HSE06 relaxed it at that spin, aiming at forces under 0.05 eV/Å. Each method was then made self-consistent at that one structure and spin, from HSE06's orbitals. The contact term includes VASP's perturbative term for the core's polarisation at O, which VASP finds with a GGA's potential in every method. It leaves out the frozen core's polarisation at Ge and La. No quadrupole coupling is given for La, as the field gradient there depends too much on the PAW file or on spin–orbit coupling. The calculation is scalar-relativistic, with no spin–orbit coupling, and so has no g shift and no orbital term. It has no vibrations either. Nuclear spins, moments and abundances are from EasySpin's table, after Stone (IAEA INDC(NDS)-0658 and 0650).", "lab_check": "For nuclei other than transition-metal guests' own, the method passed its check against 73 measured couplings of 45 centres: HSE06's median error in a coupling's size was 7%, with 65 within 30%. DD-PBE0's was 7%, r²SCAN's 10% and PBEsol's 19%. HSE06's median error in 16 measured quadrupole couplings' sizes was 8%, and 58 of 71 centres had the point group of their source's model. Signs weren't checked, and many of the measured values were read from abstracts or from others' tables. Another 8 measured centres have no finished calculation.", "known_error": "In tests in HSE06 on a few centres, the largest coupling of the atom with the most spin changed by up to 7% in a cell twice as large (5 centres, in SiC, AlN, Si₃N₄ and HfO₂), by up to 3% with a higher cutoff and finer grids (9 centres), and by under 1% when relaxed further (10). In the first two of those tests, weaker couplings changed by up to 11% and 6%. All of those were at the Γ point. For five more centres in smaller cells of InGaZnO₄, In₂O₃ and ZnO, three of them at a mean-value point, the higher cutoff and finer grids changed none by over 4%. In narrower gaps the spin reaches further, and the errors are larger: for Se⁺ in Si, in PBEsol, 512 sites on a mesh changed the nearest Si's coupling by about 20%, and a weaker one by over a factor of two. Each PAW file was tested on a few small radicals or free ions, against all-electron X2C in PySCF in the same functional, with the coupling's operator by our own code. Each isotope below has VASP's error in a for the worst test with s-like spin, and for the worst with pure p or d spin, whose a comes from polarisation alone, where there was such a test. Those errors are percentages of the all-electron HSE06 value, and a positive one lies on the side away from zero. With p or d spin, much of r²SCAN's and PBEsol's difference from HSE06 in a is this error in the core's treatment, so b and the atoms' spins compare the functionals more fairly. The field gradients weren't tested in that way. Quadrupole couplings of B, Zn, Ga, Ge and In may be somewhat off. Searching 61 defects again, with three times the random moves, found a lower state at 7 of their 183 stable charges (4%).", "definitions": "Couplings are for H = S·A·I, with the state's whole spin S, and include the sign of the isotope's magnetic moment. The isotropic part a is the contact term. The axial part b is half of the dipolar principal value of largest size, so an axial tensor has a + 2b along its axis and a − b across it. At g = 2, 28.0 MHz splits a line by 1 mT. Vzz is the electric field gradient's principal value of largest size, and η is |Vxx − Vyy|/|Vzz|. In the methods other than HSE06, b and Vzz are from the principal values whose axes lie nearest to HSE06's. An atom's spin is the net spin, in electrons, of all the space that is nearer to it than to any other atom, so a vacancy's is shared among its neighbours. The parts by angular momentum are those within its PAW sphere, which misses much of a diffuse orbital and can take in some of a neighbour's. Places are in Å from the defect's middle. They and the axes are in the Cartesian frame of the primitive cell below. A small v is a vacancy.", "notes": ["In the search this charge was never the lowest, at any Fermi level in the gap, so it would be seen only out of equilibrium, as after light or irradiation."], "structure_in_HSE06": {"in_words": "One O lies between the sites, with 4 La at 2.32 to 2.57 Å and 3 O at 2.87 to 2.88 Å. One Ge lies on a 7-fold site of La, with 2 O at 1.91 Å. A 4-fold site of O is empty, 1.09 Å from the O and 2.30 Å from the Ge. A 4-fold site of O is empty, 3.66 Å from the O and 2.30 Å from the Ge. The two empty sites are 2.89 Å apart. Those two atoms are 3.39 Å apart. A host's atom between the sites, with an empty site beside it, has sometimes just swung aside, with its bonds whole.", "atoms_as_element_x_y_z_spin": ["O -0.49 -0.27 -1.84 0.03", "Ge -0.47 -0.27 1.55 0.53", "O -0.58 -2.08 0.96 0.05", "O -2.10 0.55 0.97 0.05", "La 1.51 0.87 -1.62 0.08", "La -2.50 0.83 -1.48 0.00", "La -0.52 -2.56 -1.49 0.00", "La 3.49 -0.39 1.78 0.03", "La 1.40 3.24 1.77 0.03", "La -0.50 -0.25 -4.42 0.00", "O 3.29 -0.22 -0.60 0.02", "O 1.46 2.98 -0.63 0.02", "O 3.14 1.83 3.00 0.00", "O 1.80 -1.54 -3.01 0.00", "O -0.46 2.33 -3.05 0.00", "O -2.77 -1.59 -3.00 0.00", "O 1.81 -1.61 3.23 0.01", "O -0.49 2.43 3.22 0.01", "O -2.79 -1.62 3.29 0.03", "La 1.46 0.86 4.68 0.00", "O -0.50 -0.22 5.35 0.03", "La -0.54 -2.49 4.65 0.01"]}, "spin_on_all_atoms_by_element": {"HSE06": {"Ge": 0.53, "La": 0.19, "O": 0.28}, "DD-PBE0": {"Ge": 0.52, "La": 0.2, "O": 0.28}, "r²SCAN": {"Ge": 0.51, "La": 0.2, "O": 0.28}, "PBEsol": {"Ge": 0.47, "La": 0.24, "O": 0.29}}, "isotopes": {"⁷³Ge": {"I": "9/2", "γ/2π_MHz/T": -1.49, "Q_barn": -0.19, "natural_abundance_percent": 7.73, "tests_on_radicals": {"with s-like spin": {"all_electron_a_in_HSE06_MHz": -209, "VASP's_error_percent": {"HSE06": -3, "r²SCAN": -4, "PBEsol": 0}}, "with pure p spin": {"all_electron_a_in_HSE06_MHz": -60.2, "VASP's_error_percent": {"HSE06": -12, "r²SCAN": -18, "PBEsol": 1}}, "VASP's_error_in_b_in_HSE06_percent": -1}}, "¹⁷O": {"I": "5/2", "γ/2π_MHz/T": -5.774, "Q_barn": -0.0256, "natural_abundance_percent": 0.038, "tests_on_radicals": {"with s-like spin": {"all_electron_a_in_HSE06_MHz": -275, "VASP's_error_percent": {"HSE06": 3, "r²SCAN": 15, "PBEsol": 6}}, "with pure p spin": {"all_electron_a_in_HSE06_MHz": -58.8, "VASP's_error_percent": {"HSE06": 5, "r²SCAN": 69, "PBEsol": 19}}, "VASP's_error_in_b_in_HSE06_percent": 2}}, "¹³⁹La": {"I": "7/2", "γ/2π_MHz/T": 6.061, "Q_barn": 0.2, "natural_abundance_percent": 99.91, "tests_on_radicals": {"with pure d spin": "none", "with s-like spin": {"all_electron_a_in_HSE06_MHz": 2920, "VASP's_error_percent": {"HSE06": -8, "r²SCAN": -11, "PBEsol": -17}}, "VASP's_error_in_b_in_HSE06_percent": -2}}}, "about_the_shells": "No symmetry was imposed on the runs. The approximate point group has those of the crystal's operations that keep the nearby atoms within 0.07 Å (0.2 Å in a flexible network, if its bonds match), and the main spins and their couplings within 15%, in HSE06 or on a mesh if one was run. Spins and tensors are averaged over it, since the supercell and its k-point often have less symmetry than the defect. Where they split like nuclei by more than that, the group found is too low. A shell is the nuclei of one element that lie about as far from the defect's middle and whose principal values match within about 5% of the largest, by symmetry or by chance. Its values are their mean, and its place, neighbours and axis are those of one of them. Only the defect's own atoms, those with the most spin and the most strongly coupled are given, and none that lies nearly as close to the defect's image in the next cell. The values are for one frozen structure, whose spin can be gathered on fewer atoms than ESR finds. A real centre that hops or tunnels between like distortions shows their average, and one on another of the host's sites may differ.", "approximate_point_group": "Cs", "shells": [{"nucleus": "⁷³Ge", "count": 1, "role": "the defect's own and the one with the most spin in HSE06", "place_Å": "-0.47 -0.27 1.55", "neighbours": "2 O at 1.91 Å", "spin_on_each_atom": {"HSE06": 0.528, "DD-PBE0": 0.522, "r²SCAN": 0.514, "PBEsol": 0.469}, "spin_in_its_sphere_in_HSE06": {"s": 0.009, "p": 0.215, "d": 0.003}, "isotropic_a_MHz": {"PBEsol": -10.1}, "axial_b_MHz": {"HSE06": -24.5, "DD-PBE0": -24.3, "r²SCAN": -24.8, "PBEsol": -21.5}, "principal_values_in_HSE06_MHz": [-48.4, 26.3, 23.8], "axis_of_b_in_HSE06": "-0.36 -0.21 0.91", "quadrupole_coupling_eQVzz/h_MHz": {"HSE06": -29.5, "DD-PBE0": -28.8, "r²SCAN": -29.8, "PBEsol": -21.0}, "η_in_HSE06": 0.21}, {"nucleus": "¹⁷O", "count": 1, "role": "the defect's own", "place_Å": "-0.49 -0.27 -1.84", "from_the_nearest_atom_with_the_most_spin_Å": 3.39, "neighbours": "4 La at 2.32 to 2.57 Å", "spin_on_each_atom": {"HSE06": 0.026, "DD-PBE0": 0.026, "r²SCAN": 0.026, "PBEsol": 0.025}, "spin_in_its_sphere_in_HSE06": {"s": 0.001, "p": 0.01}, "isotropic_a_MHz": {"HSE06": -6.21, "DD-PBE0": -6.08, "r²SCAN": -7.13, "PBEsol": -4.7}, "core's_part_of_a_in_HSE06_MHz": 1.59, "axial_b_MHz": {"HSE06": -2.16, "DD-PBE0": -2.18, "r²SCAN": -2.4, "PBEsol": -1.99}, "principal_values_in_HSE06_MHz": [-10.5, -4.12, -3.99], "axis_of_b_in_HSE06": "-0.04 -0.02 1.00", "quadrupole_coupling_eQVzz/h_MHz": {"HSE06": -1.38, "DD-PBE0": -1.4, "r²SCAN": -1.36, "PBEsol": -1.41}, "η_in_HSE06": 0.02}, {"nucleus": "¹³⁹La", "count": 1, "place_Å": "1.51 0.87 -1.62", "from_the_nearest_atom_with_the_most_spin_Å": 3.91, "neighbours": "6 O at 2.32 to 2.84 Å", "spin_on_each_atom": {"HSE06": 0.078, "DD-PBE0": 0.079, "r²SCAN": 0.08, "PBEsol": 0.086}, "spin_in_its_sphere_in_HSE06": {"s": 0.002, "p": 0.004, "d": 0.018, "f": 0.003}, "isotropic_a_MHz": {"HSE06": 139, "DD-PBE0": 140, "r²SCAN": 149, "PBEsol": 161}, "axial_b_MHz": {"HSE06": 7.9, "DD-PBE0": 8.05, "r²SCAN": 8.34, "PBEsol": 7.83}, "principal_values_in_HSE06_MHz": [155, 131, 131], "axis_of_b_in_HSE06": "-0.49 -0.28 0.82"}, {"nucleus": "¹³⁹La", "count": 2, "place_Å": "3.49 -0.39 1.78", "from_the_nearest_atom_with_the_most_spin_Å": 3.97, "neighbours": "6 O at 2.36 to 2.56 Å", "spin_on_each_atom": {"HSE06": 0.032, "DD-PBE0": 0.033, "r²SCAN": 0.032, "PBEsol": 0.039}, "spin_in_its_sphere_in_HSE06": {"s": 0.001, "p": 0.002, "d": 0.006, "f": 0.001}, "isotropic_a_MHz": {"HSE06": 29.1, "DD-PBE0": 30.0, "r²SCAN": 32.4, "PBEsol": 40.9}, "axial_b_MHz": {"HSE06": 5.05, "DD-PBE0": 5.17, "r²SCAN": 5.22, "PBEsol": 5.65}, "principal_values_in_HSE06_MHz": [39.2, 24.6, 23.6], "axis_of_b_in_HSE06": "0.85 -0.34 0.41"}, {"nucleus": "¹⁷O", "count": 1, "place_Å": "-2.79 -1.62 3.29", "from_the_nearest_atom_with_the_most_spin_Å": 3.19, "neighbours": "5 La at 2.40 to 2.85 Å", "spin_on_each_atom": {"HSE06": 0.034, "DD-PBE0": 0.034, "r²SCAN": 0.034, "PBEsol": 0.034}, "spin_in_its_sphere_in_HSE06": {"s": 0.002, "p": 0.016}, "isotropic_a_MHz": {"HSE06": -14.6, "DD-PBE0": -14.3, "r²SCAN": -16.1, "PBEsol": -11.7}, "core's_part_of_a_in_HSE06_MHz": 2.57, "axial_b_MHz": {"HSE06": -3.25, "DD-PBE0": -3.28, "r²SCAN": -3.63, "PBEsol": -3.17}, "principal_values_in_HSE06_MHz": [-21.1, -11.3, -11.3], "axis_of_b_in_HSE06": "0.77 0.44 -0.46", "quadrupole_coupling_eQVzz/h_MHz": {"HSE06": 1.36, "DD-PBE0": 1.35, "r²SCAN": 1.21, "PBEsol": 1.18}, "η_in_HSE06": 0.01}, {"nucleus": "¹⁷O", "count": 2, "place_Å": "-0.58 -2.08 0.96", "from_the_nearest_atom_with_the_most_spin_Å": 1.91, "neighbours": "1 Ge at 1.91 Å and 3 La at 2.49 to 2.64 Å", "spin_on_each_atom": {"HSE06": 0.049, "DD-PBE0": 0.049, "r²SCAN": 0.052, "PBEsol": 0.049}, "spin_in_its_sphere_in_HSE06": {"s": 0.001, "p": 0.032}, "isotropic_a_MHz": {"HSE06": -4.43, "DD-PBE0": -4.12, "r²SCAN": -9.87, "PBEsol": -1.64}, "core's_part_of_a_in_HSE06_MHz": 5.72, "axial_b_MHz": {"HSE06": -7.98, "DD-PBE0": -8.03, "r²SCAN": -8.01, "PBEsol": -7.49}, "principal_values_in_HSE06_MHz": [-20.4, 4.32, 2.79], "axis_of_b_in_HSE06": "-0.40 0.00 0.92", "quadrupole_coupling_eQVzz/h_MHz": {"HSE06": -3.75, "DD-PBE0": -3.71, "r²SCAN": -3.64, "PBEsol": -3.42}, "η_in_HSE06": 0.17}, {"nucleus": "¹³⁹La", "count": 2, "place_Å": "-2.48 0.84 4.70", "from_the_nearest_atom_with_the_most_spin_Å": 3.89, "neighbours": "7 O at 2.34 to 2.94 Å", "spin_on_each_atom": {"HSE06": 0.015, "DD-PBE0": 0.015, "r²SCAN": 0.015, "PBEsol": 0.018}, "spin_in_its_sphere_in_HSE06": {"p": 0.001, "d": 0.004, "f": 0.001}, "isotropic_a_MHz": {"HSE06": 7.86, "DD-PBE0": 7.8, "r²SCAN": 6.71, "PBEsol": 9.28}, "axial_b_MHz": {"HSE06": 2.47, "DD-PBE0": 2.47, "r²SCAN": 2.76, "PBEsol": 2.42}, "principal_values_in_HSE06_MHz": [12.8, 5.49, 5.31], "axis_of_b_in_HSE06": "-0.47 0.28 0.84"}, {"nucleus": "¹³⁹La", "count": 1, "place_Å": "-4.45 -2.58 4.73", "from_the_nearest_atom_with_the_most_spin_Å": 5.59, "neighbours": "7 O at 2.40 to 2.74 Å", "spin_on_each_atom": {"HSE06": 0.002, "DD-PBE0": 0.002, "r²SCAN": 0.003, "PBEsol": 0.003}, "spin_in_its_sphere_in_HSE06": {"d": 0.001}, "isotropic_a_MHz": {"HSE06": 9.93, "DD-PBE0": 10.1, "r²SCAN": 11.9, "PBEsol": 10.8}, "axial_b_MHz": {"HSE06": 1.09, "DD-PBE0": 1.11, "r²SCAN": 1.2, "PBEsol": 1.31}, "principal_values_in_HSE06_MHz": [12.1, 8.95, 8.73], "axis_of_b_in_HSE06": "0.68 0.39 -0.63"}], "agreement_between_methods": {"about": "Each is against HSE06. The overlap is 1 − Σ|s − s′|/Σ(|s| + |s′|) over all atoms, and is 1 where their spins are the same. The counts and the mean are over the shells above that have a principal value of 5 MHz or more in HSE06, and the mean is of the changes' sizes, in the principal value whose axis lies nearest to that of HSE06's largest. DD-PBE0 has nearly HSE06's share of exact exchange in this host, so their agreement is little test.", "DD-PBE0": {"overlap_of_the_atoms'_spins": 0.99, "shells_with_the_same_sign_of_a": "8 of 8", "same_strongest_shell": true, "mean_change_in_the_largest_principal_value_percent": 1}, "r²SCAN": {"overlap_of_the_atoms'_spins": 0.98, "shells_with_the_same_sign_of_a": "7 of 8", "same_strongest_shell": true, "mean_change_in_the_largest_principal_value_percent": 13}, "PBEsol": {"overlap_of_the_atoms'_spins": 0.94, "shells_with_the_same_sign_of_a": "7 of 8", "same_strongest_shell": true, "mean_change_in_the_largest_principal_value_percent": 16}}, "host_crystal": {"space_group": "P-3m1", "primitive_cell_Å": ["3.9352 0.0000 0.0000", "-1.9676 3.4080 0.0000", "0.0000 0.0000 6.1270"], "supercell_matrix": [[2, 4, 0], [2, -2, 0], [-1, -2, -2]], "nearest_image_Å": 13.6}, "run_times": ["a rough start in PBEsol or PBEsol+U, an HSE06 relaxation, and the couplings in HSE06 and then in the three other methods, in VASP (119 atoms): 8,905 s on 16 vCPUs (Intel Xeon)."]}